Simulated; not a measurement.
{"formula": "Ca3Cu2Zn2As4", "space_group": "P-3m1", "property": "surface energy and band edges", "of": {"face": "(0 0 0 1)", "termination": "Zn, with As at 0.76 Å beneath it as cut"}, "method": {"name": "r²SCAN on a slab, with HSE06 for the band edges that are marked so", "program": "dft", "known_error": "In our tests on ten faces, ionisation energies were on average 0.4 eV off in HSE06 and 0.8 in r²SCAN, and up to 1.1 and 1.7 too low (MgO), and seven faces' affinities 0.3 and 0.4 eV off on average, and up to 0.9 and 1.2; the surface energy is untested."}, "notes": ["The cut breaks 13.4 Zn–As (2.59 Å) bonds per nm², besides 20.1 Zn–Zn (3.02 Å) contacts, for the two new faces together.", "The slab is bare and stoichiometric. A learned potential (PET-OMat) chose its cut and starting positions, from which r²SCAN relaxed it, with its middle held. A reconstruction may have been missed."], "caution": "The crystal's structure or ground state is in some doubt; see the notes after the results.", "structure": {"cell": {"a": 4.155, "c": 14.911}, "sites": [["Ca", "1a", 0, 0, 0], ["Ca", "2c", 0, 0, 0.2661], ["Cu", "2d", "1/3", "2/3", 0.1347], ["Zn", "2d", "1/3", "2/3", 0.5616], ["As", "2d", "1/3", "2/3", 0.3876], ["As", "2d", "1/3", "2/3", 0.8669]], "relaxed_in": "r²SCAN", "starting_structure": "a calculated one from the Open Quantum Materials Database", "slab": {"atoms": 22, "thickness_A": 29.8, "surface_cell": {"a": 4.15, "b": 4.15, "gamma": 120.0}}}, "values": {"surface_energy_J_per_m2": 0.52, "ionisation_energy_eV": 3.76, "electron_affinity_eV": 3.55, "ionisation_energy_hse06_eV": 3.88, "electron_affinity_hse06_eV": 3.21, "gap_at_face_eV": 0.21, "tensile_surface_stress_averaged_over_directions_N_per_m": 0.6, "outer_atoms_move_out_from_slab_middle_A": {"Zn": -0.26}}, "ground_state": {"method": "r²SCAN", "program": "dft", "energy_above_hull_meV_per_atom": 0, "magnetic_order": "none"}, "notes_on_the_results": {"notes": ["The remaining notes are on the crystal's structure and ground state.", "In r²SCAN, a gap as narrow as this crystal's is often half the real one, or less."]}, "run_times": {"this_property": ["The learned potential PET-OMat, first guess at the structure, which DFT may not use (11 atoms): 7 s on 4 vCPUs (AMD EPYC).", "The learned potential PET-OMat, screening and relaxations of candidate slabs, 3 runs (at most 128 atoms): from 47 s (1 face) to 5.1 min (13 faces) on 16 vCPUs, summing to 7.3 min.", "r²SCAN relaxation in a fixed cell (11 atoms, 36 k-points, cell with vacuum, 3 steps): 15 s on 4 vCPUs (AMD EPYC).", "r²SCAN relaxation in a fixed cell, 6 runs (cell with vacuum): from 10 s (22 atoms, 36 k-points, 2 steps) to 3.0 min (55 atoms, 27 k-points, 6 steps) on 16 vCPUs (AMD EPYC), summing to 8.2 min.", "r²SCAN single point, 6 runs: from 7 s (11 atoms, 16 k-points, cell with vacuum) to 45 s (44 atoms, 4 k-points, cell with vacuum) on 4 vCPUs (AMD EPYC), summing to 1.9 min.", "r²SCAN single point, 6 runs: from 21 s (33 atoms, 10 k-points, cell with vacuum) to 3.1 min (55 atoms, 52 k-points, cell with vacuum) on 16 vCPUs (AMD EPYC), summing to 8.0 min.", "r²SCAN single point with band energies, 2 runs (cell with vacuum): 14 s (22 atoms, 49 k-points, bands at 16 k-points) and 1.8 min (66 atoms, 14 k-points, bands at 14 k-points) on 16 vCPUs (AMD EPYC).", "r²SCAN single point with band energies (11 atoms, 98 k-points, bands at 1 k-point): 10 s on 4 vCPUs (AMD EPYC).", "HSE06 single point with band energies (11 atoms, 98 k-points, bands at 1 k-point): 33 s on 16 vCPUs (AMD EPYC).", "HSE06 single point with band energies, 2 runs (11 atoms, 98 k-points): 32 s (bands at 1 k-point) and 46 s (bands at 4 k-points) on 16 vCPUs (AMD EPYC).", "HSE06 single point, 3 runs (cell with vacuum): from 15 s (11 atoms, 16 k-points) to 3.2 min (33 atoms, 10 k-points) on 16 vCPUs (AMD EPYC), summing to 6.0 min.", "Together these used 9.1 vCPU-hours.", "These runs were for 3 cuts of its faces together."]}}